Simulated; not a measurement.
{"formula": "TiGe2", "space_group": "Cmcm", "property": "phonon-limited electrical resistivity", "method": {"name": "Harmonic phonons and their coupling to the electrons by linear response in r²SCAN, without spin–orbit coupling, and then the Boltzmann equation, whose result our own script scales to the converged plasma energy", "program": "dft", "known_error": "In our tests it gave 0.35 to 1.6 times the measured resistivities of 37 compounds, and typically 0.85 times."}, "notes": ["The mesh of phonons stands for a supercell 11 Å wide. The electrons' smearing of 0.4 eV, with which the phonons were calculated, can hide a weak charge-density wave. For the sums over the Fermi surface, the phonons and their coupling were interpolated onto a much denser mesh.", "The resistivity that is given without an axis is the inverse of the conductivity's mean over directions, the mean free path is a mean too, and the plasma energy a root mean square.", "In our tests on 20 superconductors, λ in r²SCAN was typically 1.5 times the value inferred from experiment."], "caution": "Some of these results are doubtful; see the notes after them.", "values": {"resistivity_300K_microohm_cm": 27, "resistivity_by_axis_300K_microohm_cm": {"a": 21, "b": 65, "c": 20}, "resistivity_rise_300K_percent_per_K": 0.39, "resistivity_77K_microohm_cm": 2.9, "resistivity_of_8nm_wire_along_best_of_three_axes_300K_microohm_cm": 41, "current_weighted_mean_free_path_300K_nm": 10, "drude_lifetime_300K_fs": 20, "electronic_thermal_conductivity_by_wiedemann_franz_300K_W_per_m_K": 27, "plasma_energy_eV": 3.0, "plasma_energy_by_axis_eV": {"a": 3.4, "b": 1.9, "c": 3.5}, "root_mean_square_fermi_speed_1e6_m_per_s": 0.45, "states_of_both_spins_at_fermi_level_per_eV_per_atom": 0.27, "electron_phonon_coupling_lambda": 0.22, "transport_electron_phonon_coupling": 0.23, "phonon_energy_below_which_half_of_the_transport_coupling_lies_meV": 27, "phonon_energy_below_which_half_of_the_resistivity_at_77K_lies_meV": 19}, "measured": ["Measured on TiGe2 (Fddd): resistivity 20 μΩ cm."], "structure": {"cell": {"a": 3.657, "b": 14.356, "c": 3.674}, "sites": [["Ti", "4c", 0, 0.1063, 0.25], ["Ge", "4c", 0, 0.4387, 0.25], ["Ge", "4c", 0, 0.7497, 0.25]], "relaxed_in": "r²SCAN", "starting_structure": "a calculated one from the Open Quantum Materials Database"}, "ground_state": {"method": "r²SCAN", "program": "dft", "energy_above_hull_meV_per_atom": 39, "magnetic_order": "none"}, "notes_on_the_results": {"notes": ["In μΩ cm, the resistivity is 1207 times the transport coupling, λ_tr, over the square of the plasma energy in eV, times 0.92 for how fully 300 K excites the phonons, and times 0.95 for the rest: the current favours the states that scatter least, and the bands change within kT of the Fermi level. The rise with temperature and the value at 77 K are by Ziman's formula, which at 77 K lay 10 to 80% above the full Boltzmann equation in our tests.", "The wire is a square one along c, the best of three directions at right angles, whose walls scatter every electron diffusely. Wires in other directions may differ: in our two tests on cubic metals, they gave up to 7% more in NiAl, and about twice as much in ReO₃.", "The mean free path isn't scaled to the converged plasma energy, and its convergence with the mesh for the Fermi surface wasn't checked. With an eighth of the points on the mesh for the Fermi surface, the resistivity comes out 2% lower, and the wire's differs by 1%. The full mesh's density of states is within 3% of the converged one. The phonons' own mesh wasn't refined. The phonons were calculated directly at none of the wavevectors that would double the primitive cell, so an instability there could be missed."]}, "run_times": {"this_property": ["r²SCAN single point, 2 runs (6 atoms): 8 s (100 k-points) and 27 s (1,080 k-points) on 4 vCPUs (Intel Xeon).", "r²SCAN relaxation (6 atoms, 384 k-points, 4 steps): 18 s on 4 vCPUs (Intel Xeon).", "r²SCAN DFPT electron–phonon coupling with its ground state, Boltzmann resistivity and Eliashberg equations (6 atoms, 405 k-points, 15-point q-mesh, 7,680-point fine k- and q-mesh): 39 min on 60 vCPUs (Intel Xeon).", "Together these used 39 vCPU-hours."]}}